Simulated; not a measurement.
{"formula": "TaRhP", "space_group": "P-62m", "property": "electric field gradients and quadrupole couplings", "method": {"name": "r²SCAN", "program": "dft", "known_error": "In our tests on 74 crystals, 83 quadrupole couplings of various elements lay typically 10% from the measured ones, and within 25% four times in five, though small ones can be far off."}, "notes": ["The gradients are for atoms at rest. Vzz is the tensor's principal value of largest size. A coupling is the size of eQVzz/h, for the isotope's tabulated quadrupole moment Q (Stone, IAEA, INDC(NDS)-0833, 2021). A site's number counts its element's sites in the structure's order.", "Spin–orbit coupling is left out, which can move the gradients at and beside Ta. In our tests it moved some heavy elements' by next to nothing, and Bi's in Bi₂Se₃ by over half."], "caution": "Some of these results are doubtful; see the notes after them.", "values": {"sites": {"Ta": {"Vzz_1e21_V_per_m2": -20.7, "asymmetry": 0.1, "Vzz_axis": "at right angles to c (towards a neighbouring P)", "isotope": "181Ta", "quadrupole_coupling_size_MHz": 1588, "highest_NQR_line_MHz": 340}, "Rh": {"Vzz_1e21_V_per_m2": -4.59, "asymmetry": 0.58}, "P1": {"Vzz_1e21_V_per_m2": 4.03, "asymmetry": 0.0}, "P2": {"Vzz_1e21_V_per_m2": 1.0, "asymmetry": 0.0}}}, "structure": {"cell": {"a": 6.239, "c": 3.791}, "sites": [["Ta", "3f", 0.4018, 0, 0], ["Rh", "3g", 0.7307, 0, 0.5], ["P", "1a", 0, 0, 0], ["P", "2d", "1/3", "2/3", 0.5]], "relaxed_in": "r²SCAN", "starting_structure": "a calculated one from the Open Quantum Materials Database"}, "ground_state": {"method": "r²SCAN", "program": "dft", "energy_above_hull_meV_per_atom": 46, "magnetic_order": "none"}, "notes_on_the_results": {"notes": ["Among the atoms of Ta, Vzz lies along 3 different directions.", "By Löwdin's projections, Ta's d orbitals hold 4.17 electrons, and dxy + dx²−y² − (dxz + dyz)/2 − dz² is −0.20, with z along the axis of Vzz. These counts move charge from anions to cations, so they compare only between sites with like neighbours, and to about 0.03 electron. A positive imbalance makes Vzz more positive, but uneven p orbitals, which aren't counted, often outweigh it.", "At Rh, P1 and P2, a coarser mesh of k-points may change the gradient by up to a quarter, or by 0.04 × 10²¹ V/m² where it is small.", "The remaining notes are on the crystal's structure and ground state.", "Another structure of this formula, one from the Materials Project in space group Pnma, lies 14 meV per atom below the crystal."]}, "run_times": {"this_property": ["r²SCAN single point with electric field gradients (9 atoms, 3,718 k-points): 18 s on 16 vCPUs (AMD EPYC).", "r²SCAN single point with electric field gradients (9 atoms, 1,700 k-points): 42 s on 4 vCPUs (Intel Xeon).", "r²SCAN single point (9 atoms, 832 k-points): 37 s on 4 vCPUs (Intel Xeon).", "Together these used 10 vCPU-minutes."]}}